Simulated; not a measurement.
{"formula": "Sr2SnO4", "space_group": "I4/mmm", "property": "point defect", "of": {"defect": "Sn on Sr's site"}, "method": {"name": "r²SCAN supercell at one k-point, searched from several starting structures in PBEsol, corrected for its size, and set against HSE06's band edges", "program": "VASP 6.6.1, with our DFT code for the band edges and the permittivity, and pydefect 0.10.1 for the correction", "known_error": "This sort of defect wasn't checked systematically, but donors' levels deeper than 0.1 eV were 0.4 eV from measured ones on average, and anion vacancies' 0.6 eV; formation energies were 0.5 eV off for Schottky and Frenkel pairs, nearly all in halides, and a like calculation of neutral oxygen vacancies was 0.8 eV off."}, "notes": ["Charges from +2 to 0 were calculated, in a supercell of 63 atoms whose images lie 10.7 Å apart. There, at one mean-value k-point, away from Γ, VASP relaxed nine defect structures with PBEsol, and then, with r²SCAN, the best at each charge that the defect held. A relaxation stops, often at its first step in the second functional, once it is predicted to gain under 4 meV more in the first or 8 meV in the second, and that gain is counted. One that runs out of steps may have up to 50 meV left. The size correction (after Kumagai and Oba) uses a static permittivity of 12 to 28 by axis.", "Places off the site weren't searched at a charge of +2, and so small an ion may lie lower at one. Only the nearest neighbours are listed, so longer bonds may be left out. HSE06 often makes so wide a gap too narrow, by a few tenths of an eV or, in the widest, by over 2 eV, so levels may lie further from one edge or both than is given, and one just inside the true gap may be missed. The edges' error also passes into the formation energies of charged states, and of those with a shallow or localised carrier.", "The remaining notes are on the crystal's structure and ground state.", "The gap in r²SCAN is typically 20 to 30% too narrow, by our tests."], "caution": "Some of these results are doubtful; see the notes after them.", "structure": {"cell": {"a": 4.057, "c": 12.622}, "sites": [["Sr", "4e", 0, 0, 0.3537], ["Sn", "2a", 0, 0, 0], ["O", "4c", 0, 0.5, 0], ["O", "4e", 0, 0, 0.1633]], "relaxed_in": "r²SCAN", "starting_structure": "a calculated one from the Materials Project"}, "values": {"host_band_gap_eV": 4.51, "stable_charges": [2, 0], "further_charges_may_be_stable": true, "transition_levels": [{"charges": "+2/0", "above_valence_band_eV": 2.24, "below_conduction_band_eV": 2.27}], "formation_energy_with_fermi_level_at_valence_band_top_eV": {"+2": -2.83, "+1": -0.16, "0": 1.66}, "formation_energy_with_fermi_level_in_mid_gap_eV": 1.66, "growth_for_these_energies": {"favours_the_defect": "most", "chemical_potentials_from_elements_at_0_K_eV": {"Sn": 0.0, "Sr": -2.8}, "in_equilibrium_with": ["elemental Sn", "solid Sr₃Sn₂O₇ from the Materials Project"]}, "opposite_growth": {"chemical_potentials_from_elements_at_0_K_eV": {"Sn": -4.35, "Sr": -4.85}, "in_equilibrium_with": ["O₂ gas at 1000 K and 1 bar", "solid SrO from the Materials Project"], "adds_to_formation_energy_eV": 2.3}, "capture_of_a_carrier": {"charge_before": 1, "captures": "hole", "zero_phonon_line_eV": 2.67, "relaxation_energy_eV": 1.34, "mean_phonon_energy_meV": 46, "huang_rhys_factor": 29.0, "classical_barrier_to_nonradiative_capture_eV": 0.33, "emission_peak_if_radiative_eV": 1.33, "emission_width_at_300_K_eV": 0.69}}, "ground_state": {"method": "r²SCAN", "program": "our DFT code", "energy_above_hull_meV_per_atom": 6, "magnetic_order": "none"}, "notes_on_the_results": {"notes": ["Aligned by the mean electrostatic potential, HSE06's valence-band top lies 0.77 eV below r²SCAN's, and its conduction-band bottom 0.14 eV above r²SCAN's, whose gap is 3.60 eV with the supercell's settings. These values leave out spin–orbit coupling, which hardly changes the ground state's gap. Unless it is said below, a deep level stays put while those edges move, so its depth changes by that edge's shift.", "The level (+2/0) takes more than one electron at once (negative U), and there the charge +1 lies 0.43 eV higher.", "At a charge of +2, it has 5 O at 2.00 to 2.12 Å, where Sr had 9 O at 2.40 to 2.88 Å (of which 4 O are now 3.32 to 3.35 Å away), and lies 0.3 Å off the site, and 4 O atoms have moved 0.8 Å towards the defect's site. At a charge of 0, it has 3 O at 2.10 to 2.25 Å, where Sr had 9 O at 2.40 to 2.88 Å (of which 6 O are now 3.02 to 3.41 Å away), and lies 0.5 Å off the site.", "At a charge of +1 the defect can capture a hole from the valence-band top, which frees 2.67 eV. The atoms then move, by 4.7 amu^½ Å in mass-weighted distance, and give 1.34 eV to phonons, so the emission peaks at 1.33 eV. Of that relaxation, 0.38 eV is the correction for the cell's size, mostly for the ions' polarisation beyond it. The motion and its forces are only those within the cell. By the forces that set off that motion, the phonons' mean energy is 46 meV, and so the Huang–Rhys factor is 29. That makes the band 0.58 eV wide at half its height in the cold, and 0.69 eV at 300 K. The two states' parabolas cross 0.33 eV up, which is the classical barrier to capture without light. Any error in HSE06's gap passes into these energies. This capture is at the level (+2/+1), 2.67 eV above the valence-band top and 1.84 eV below the conduction-band bottom. That isn't among the levels above, since the state at a charge of +1 misses being stable by 0.43 eV where it comes nearest. In that state, with one unpaired electron and 38% of the atoms' spin on one Sn, it has 5 O at 2.04 to 2.35 Å, where Sr had 9 O at 2.40 to 2.88 Å (of which 4 O are now 3.22 to 3.35 Å away). Stiff modes rule the phonons' mean energy, so the Huang–Rhys factor is a lower bound. The hole is taken from its band's edge, though by this method it first traps itself in this crystal, by 0.68 eV, which would lower the zero-phonon line by as much. In our tests in GaN, this method's emission peaks were 0.15 to 0.9 eV too low.", "No run was made at a negative charge, since the search stops where PBEsol shows no level of the defect's own for more electrons, so such a state isn't ruled out.", "O₂ is taken as no richer than at 1000 K and 1 bar, and all else is at 0 K. With the Fermi level less than 1.41 eV above the valence-band top its energy is below zero, so it would form until it had pushed the Fermi level back.", "The remaining notes are on the crystal's structure and ground state.", "The crystal lies 6 meV per atom above another structure of this formula, one from the Materials Project in space group P4_2/ncm."]}, "run_times": {"this_property": ["Our DFT code, r²SCAN single point (7 atoms, 100 k-points): 3 s on 4 vCPUs (AMD EPYC).", "Our DFT code, HSE06 single point with band energies (7 atoms, 75 k-points, bands at 2 k-points): 16 s on 16 vCPUs (AMD EPYC).", "Our DFT code, r²SCAN single point with band energies (7 atoms, 243 k-points, bands at 4 k-points): 4 s on 4 vCPUs (AMD EPYC).", "Our DFT code, r²SCAN DFPT Γ-point phonons, permittivity and Born charges with their ground state (7 atoms, 100 k-points, further k-points of its own for the field's response): 16 s on 4 vCPUs (AMD EPYC).", "pydefect, finite-size charge corrections, 8 runs: 2 to 3 s each on 4 vCPUs (AMD EPYC), summing to 20 s.", "Its runs, timed or not, include those on the perfect crystal, and any on an element, but not those behind its hull of competing phases."]}}